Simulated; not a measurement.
{"formula": "Ba4SeS3", "space_group": "P2/m", "property": "lattice thermal conductivity", "of": {"temperature_K": 300}, "method": {"name": "the phonons' Boltzmann equation with three-phonon, four-phonon and isotope scattering, and wave-like tunnelling between branches, on forces from r²SCAN+rVV10", "program": "The DFT code, phono3py 4.13 and FourPhonon 1.3, with our own scripts for the force constants", "known_error": "In our test of r²SCAN near 300 K on 44 crystals that are bonded in three dimensions, it lay typically 13% above single crystals' measured values and 50% above polycrystals', and one in ten was off by a factor of 2."}, "notes": ["Se and S are ordered here on sites with like surroundings, over which a real sample may mix them at random. The conductivity is the ordered model's. Scattering by disorder is left out, so the disordered alloy's may be several times lower, above all where it mixes unlike masses.", "The conductivity is a mean over directions, for the perfect lattice as it is at 0 K, whether or not that survives to this temperature.", "The force constants were fitted to the forces in 178 randomly displaced supercells, with Born charges found by perturbation theory with r²SCAN.", "The strongest bonds set the cubic forces' share, which says little of a loosely held atom.", "The carriers' medians are weighted by the heat that each mode carries, and that of the free path needn't be the product of the other two. These medians follow whichever modes still carry the heat, so more scattering can raise them.", "Branches are counted from the lowest at each wavevector.", "The phonons' mesh has 1,377 wavevectors, and a listed mode's share of the heat is that of all its equivalent wavevectors together. The modes nearest Γ also stand for the longer waves that the mesh misses, so their shares, and those of the lowest frequencies, depend on the mesh.", "Tunnelling between branches is in the conductivity, and is left out of the shares of the heat and of the medians.", "An element's sites are numbered in the order in which the structure lists them.", "Wavevectors q are in the reciprocal axes of the conventional cell.", "The remaining notes are on the crystal's structure and ground state.", "The gap in r²SCAN+rVV10 is typically 20 to 30% too narrow, by our tests."], "caution": "The crystal's structure or ground state is in some doubt; see the notes after the results.", "structure": {"cell": {"a": 7.65, "b": 4.412, "c": 7.815, "beta": 90.03}, "sites": [["Ba", "2m", 0.3375, 0, 0.2501], ["Ba", "2n", 0.1704, 0.5, 0.7427], ["Se", "1a", 0, 0, 0], ["S", "1c", 0, 0, 0.5], ["S", "1e", 0.5, 0.5, 0], ["S", "1h", 0.5, 0.5, 0.5]], "relaxed_in": "r²SCAN+rVV10", "starting_structure": "a calculated one from the Open Quantum Materials Database"}, "values": {"conductivity_W_per_m_K": 3.9, "conductivity_by_axis_W_per_m_K": {"a": 3.6, "b": 4.0, "c": 4.2}, "isotopically_pure_conductivity_W_per_m_K": 3.9, "conductivity_in_100_nm_grains_W_per_m_K": 2.5, "conductivity_by_axis_within_one_100_nm_grain_W_per_m_K": {"a": 2.2, "b": 2.5, "c": 2.7}, "frequency_below_which_heat_is_carried_in_100_nm_grains_cm-1": {"50%": 58, "90%": 109}, "percent_of_heat_by_the_lowest_three_branches_in_100_nm_grains": 57, "lattice_thermal_diffusivity_mm2_per_s": 3.2, "isochoric_heat_capacity_MJ_per_m3_K": 1.21, "heat_carriers": {"median_free_path_nm": 34, "median_speed_km_per_s": 2.1, "median_lifetime_ps": 15, "percent_of_heat_capacity_that_carries_half_the_heat": 1.5}, "frequency_below_which_heat_is_carried_cm-1": {"50%": 44, "90%": 101}, "percent_of_heat_by_frequency_cm-1": {"0 to 20": 19, "20 to 40": 26, "40 to 60": 22, "60 to 80": 14, "80 to 100": 8, "100 to 120": 7, "over 120": 4}, "percent_of_heat_by_branch": {"1": 20, "2": 25, "3": 26, "4": 5, "5": 3, "6": 2, "7 to 24": 19}, "modes_that_carry_the_most_heat": [{"branch": 3, "at": "q = (0, 0, 1/9)", "equivalent_wavevectors": 2, "frequency_cm-1": 22, "speed_km_per_s": 4.6, "lifetime_ps": 170, "percent_of_heat": 4.1}, {"branch": 3, "at": "q = (0, 1/17, 0)", "equivalent_wavevectors": 2, "frequency_cm-1": 17, "speed_km_per_s": 3.7, "lifetime_ps": 180, "percent_of_heat": 2.7}, {"branch": 3, "at": "q = (1/9, 0, 0)", "equivalent_wavevectors": 2, "frequency_cm-1": 18, "speed_km_per_s": 3.8, "lifetime_ps": 160, "percent_of_heat": 2.6}, {"branch": 3, "at": "q = (1/9, 1/17, 0)", "equivalent_wavevectors": 4, "frequency_cm-1": 25, "speed_km_per_s": 3.7, "lifetime_ps": 96, "percent_of_heat": 2.5}, {"branch": 2, "at": "q = (0, 1/17, 1/9)", "equivalent_wavevectors": 4, "frequency_cm-1": 16, "speed_km_per_s": 2.4, "lifetime_ps": 210, "percent_of_heat": 2.3}, {"branch": 2, "at": "q = (1/9, 1/17, −1/9)", "equivalent_wavevectors": 4, "frequency_cm-1": 19, "speed_km_per_s": 2.3, "lifetime_ps": 180, "percent_of_heat": 1.7}, {"branch": 2, "at": "q = (1/9, 1/17, 1/9)", "equivalent_wavevectors": 4, "frequency_cm-1": 20, "speed_km_per_s": 2.3, "lifetime_ps": 170, "percent_of_heat": 1.6}, {"branch": 2, "at": "q = (1/9, 0, 1/9)", "equivalent_wavevectors": 2, "frequency_cm-1": 16, "speed_km_per_s": 2.4, "lifetime_ps": 210, "percent_of_heat": 1.2}], "heat_capacity_weighted_anharmonic_linewidth_percent_of_frequency": 2.4, "cubic_forces_at_classical_thermal_displacements_percent_of_harmonic": 19, "four_phonon_percent_of_heat_carrying_phonons_scattering": 6, "tunnelling_percent_of_conductivity": 3}, "ground_state": {"method": "r²SCAN+rVV10", "program": "dft", "energy_above_hull_meV_per_atom": 71, "magnetic_order": "none"}, "notes_on_the_results": {"notes": ["The conductivity would be 6% higher without four-phonon scattering, and 1% lower in the relaxation-time approximation.", "Our own correction for the longest sound waves, which phono3py's mesh samples poorly, gives 10% of the conductivity.", "The grains' walls are taken to scatter every phonon. The conductivity in grains includes 0.13 W/(m K) of tunnelling, which was calculated again with the walls' scattering added to the modes' widths. The values by axis within one grain include tunnelling.", "Tunnelling isn't calculated again for the mean values without four-phonon scattering and with one isotope of each element, but is held at 0.12 W/(m K).", "By the fitted force constants, the lowest optical mode at Γ is 54 cm⁻¹, moving the atoms mostly along b, with 72% of its kinetic energy on Ba (43% on Ba1 and 29% on Ba2), 15% on Se and 13% on S; and the lowest mode of the waves that double the cell, at q = (1/2, 0, 0), is 36 cm⁻¹, moving the atoms mostly along b, with 68% of its kinetic energy on Ba (66% on Ba2) and 24% on Se. Under 40 cm⁻¹ the fit can be off by tens of cm⁻¹, and can hide a weak instability. A mode can be low because its atoms are heavy, so these shares needn't show which atom is held most loosely.", "A separate calculation of its harmonic spectrum, by frozen waves, found no imaginary mode at its own wavevectors.", "The remaining notes are on the crystal's structure and ground state.", "Another structure of this formula, one from Alexandria in space group Cmmm, lies 66 meV per atom below the crystal."]}, "run_times": {"this_property": ["Drawing of randomly displaced supercells: 1 s on 4 vCPUs (Intel Xeon).", "r²SCAN+rVV10 single point, 144 runs: from 4 s (40 atoms, 4 k-points) to 31 s (40 atoms, 8 k-points) on 16 vCPUs, summing to 31 min.", "r²SCAN+rVV10 single point, 38 runs: from 16 s (24 atoms, 2×2×2 k-mesh) to 36 s (32 atoms, 4 k-points) on 4 vCPUs (Intel Xeon), summing to 16 min.", "r²SCAN DFPT permittivity and Born charges with their ground state (8 atoms, 54 k-points, further k-points of its own for the field's response): 40 s on 16 vCPUs (Intel Xeon).", "phono3py and FourPhonon, phonon Boltzmann transport with three-phonon scattering and randomly sampled four-phonon processes, after a fit of force constants to given forces (8 atoms, 1,377 three-phonon q-points): 5.9 min on 16 vCPUs (Intel Xeon).", "Together these used 11 vCPU-hours."]}}